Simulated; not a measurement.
{"formula": "CaZrGeO5", "space_group": "P-1", "property": "point defect", "of": {"defect": "Ge on Zr's site", "site": ["Zr", "1a", 0, 0, 0]}, "method": {"name": "HSE06 supercell at one k-point, with the atoms held where r²SCAN left them after a search in PBEsol, and corrected for its size", "program": "VASP 6.6.1, with our DFT code for the band gap and the permittivities, and pydefect 0.10.1 for the correction", "known_error": "This sort of defect wasn't checked systematically, but donors' levels deeper than 0.1 eV were 0.3 eV from measured ones on average, and anion vacancies' 0.5 eV; it binds localised holes less deeply than our study in r²SCAN, by up to 2 eV in the widest gaps."}, "notes": ["An electron that might trap itself beside it wasn't sought. Only the nearest neighbours are listed, so longer bonds may be left out.", "The remaining notes are on the crystal's structure and ground state.", "The gap in r²SCAN is typically 20 to 30% too narrow, by our tests."], "caution": "Some of these results are doubtful; see the notes after them.", "structure": {"cell": {"a": 5.579, "b": 5.79, "c": 7.469, "alpha": 104.42, "beta": 101.78, "gamma": 107.29}, "sites": [["Ca", "2i", 0.3462, 0.6811, 0.2052], ["Zr", "1a", 0, 0, 0], ["Zr", "1b", 0, 0, 0.5], ["Ge", "2i", 0.3148, 0.6747, 0.7508], ["O", "2i", 0.0734, 0.6627, 0.8728], ["O", "2i", 0.1028, 0.9303, 0.2509], ["O", "2i", 0.2829, 0.3748, 0.6045], ["O", "2i", 0.3112, 0.891, 0.6251], ["O", "2i", 0.3975, 0.2459, 0.0567]], "relaxed_in": "r²SCAN", "starting_structure": "a calculated one from the Materials Project"}, "values": {"host_band_gap_eV": 5.67, "stable_charges": null, "transition_levels": [{"charges": "+1/0", "above_valence_band_eV": 0.91, "below_conduction_band_eV": 4.76}, {"charges": "0/-2", "above_valence_band_eV": null, "below_conduction_band_eV": null}]}, "ground_state": {"method": "r²SCAN", "program": "our DFT code", "energy_above_hull_meV_per_atom": 10, "magnetic_order": "none"}, "notes_on_the_results": {"notes": ["Charges from +2 to −2 were calculated, in a supercell of 80 atoms whose images lie 10.5 Å apart. There, at one mean-value k-point, away from Γ, VASP relaxed 19 defect structures with PBEsol, and then, with r²SCAN, the best at each charge that the defect held. A relaxation stops, often at its first step in the second functional, once it is predicted to gain under 4 meV more in the first or 8 meV in the second, and that gain is counted. One that runs out of steps may have up to 50 meV left. The size correction (after Kumagai and Oba) uses a static permittivity of 13 to 20 by axis. Of two sites it is on the one that is lowest at a charge of 0, by 0.27 eV in PBEsol. Its other charges were started only there, and on another site its levels may differ.", "VASP then ran HSE06 on five of the defect's structures and on the perfect cell, with the atoms held. Those are the states that were stable in r²SCAN or might become so, and the hybrid hasn't tested any other charge. The valence-band top is the perfect cell's highest level, moved by r²SCAN's step from its k-point to the true top, and the gap of 5.7 eV is HSE06's by our DFT code.", "The study in r²SCAN has these doubts. At a charge of −2, but for the move of the conduction-band bottom to HSE06's, electrons are bound hardly more deeply than in the perfect crystal, if at all, and may lie on the host. So that charge isn't counted. By this method a hole also traps itself in the perfect crystal, by 1.11 eV, so no more than the rest of its depth binds it to the defect. Whether a charge more negative than 0 is stable isn't known, since that turns on an energy that this method can't give. The hybrid ran only on its structures, so a level beside a charge of −2 isn't settled here either.", "As the Fermi level rises through the gap, the defect's charge seems to go from +1 to 0, then −2. (+1/0) lies 0.91 eV above the valence-band top and 4.76 eV below the conduction-band bottom. (0/−2) isn't settled, and came out 5.19 eV above the valence-band top and 0.47 eV below the conduction-band bottom. It takes more than one electron at once (negative U), and there the charge −1 lies 0.69 eV higher.", "Counting from the valence-band top, the study from r²SCAN's energies, in the same gap, has (+1/0) at 1.29 eV; (0/−2) at 5.19 eV. That study's energy at a charge of +1 isn't plain r²SCAN's, whose self-interaction tends to spread a carrier. The trapped hole's energy is taken from its orbital, as calculated in the same structure without that carrier. Not all of that study's levels are settled.", "At a charge of 0, it has 6 O at 1.83 to 2.00 Å, where Zr had 6 O at 2.02 to 2.14 Å. At a charge of +1, with one unpaired electron and 77% of the atoms' spin on one O, it has 6 O at 1.80 to 1.97 Å, where Zr had 6 O at 2.02 to 2.14 Å. At a charge of −2, it has 6 O at 2.12 to 2.34 Å, where Zr had 6 O at 2.02 to 2.14 Å.", "At a charge of +1, HSE06 leaves a force of 0.9 eV/Å, net of any in the perfect cell, on an atom, so that state might gain up to some tenths of an eV by relaxing. With self-interaction taken out, the study in r²SCAN traps a hole 1.29 eV from the valence-band top, at a charge of +1. Methods can differ by half an eV or more on such a carrier, even on one structure.", "HSE06 often makes so wide a gap too narrow, by a few tenths of an eV or, in the widest, by over 2 eV, so levels may lie further from one edge or both than is given, and one just inside the true gap may be missed."]}, "run_times": {"this_property": ["Our DFT code, r²SCAN single point (16 atoms, 48 k-points): 13 s on 4 vCPUs (AMD EPYC).", "Our DFT code, HSE06 single point with band energies (16 atoms, 36 k-points, bands at 2 k-points): 76 s on 16 vCPUs (AMD EPYC).", "Our DFT code, r²SCAN single point with band energies (16 atoms, 120 k-points, bands at 4 k-points): 9 s on 16 vCPUs (AMD EPYC).", "Our DFT code, r²SCAN DFPT Γ-point phonons, permittivity and Born charges with their ground state (16 atoms, 48 k-points, further k-points of its own for the field's response): 41 s on 16 vCPUs (AMD EPYC).", "pydefect, finite-size charge corrections, 26 runs: 2 to 7 s each on 4 vCPUs (AMD EPYC), summing to 78 s.", "Its runs, timed or not, include those on the perfect crystal, and the semilocal search for the defect's structures."]}}